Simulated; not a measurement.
{"formula": "Rb2Mn2USe6", "space_group": "C2/m", "property": "plasma frequency and Fermi velocity", "method": {"name": "r²SCAN+rVV10", "program": "The DFT code and BoltzTraP2 26.3.1", "known_error": "In our tests on 28 metals, its plasma frequencies missed the measured ones by 13% in the median and were mostly too high, most of all in the magnets Fe and FeSn, at 1.7 and 2.6 times the measured."}, "notes": ["The sums over the Fermi surface are at 300 K, without spin–orbit coupling. The plasma frequency is Drude's, unscreened. All electrons are taken to have one mean free path λ, which isn't calculated. Correlations that make electrons heavier are left out.", "In reality an actinide's 5f bands are much changed by spin–orbit coupling and by correlation, which are left out, so these figures are only a rough guide wherever those bands reach the Fermi level.", "These are the figures of the magnetic order that is given, and can change much with that order.", "The remaining notes are on the crystal's structure and ground state.", "A partly filled 5f shell has several states in r²SCAN, and a calculation can end in one that is up to 0.1 eV per atom above the lowest, with another gap and another ranking of the magnetic orders.", "The ground state's moments on uranium are the spins alone, without the orbital moments that spin–orbit coupling brings. The real moments on uranium, and their order, may be quite different, or they may vanish.", "r²SCAN puts the filled 5f levels of uranium too high and the empty ones too low, which can close a gap, and then makes its magnetic order unreliable.", "Without a U, r²SCAN+rVV10 can turn an insulating sulfide or selenide with moments into a metal, as r²SCAN did GaV₄S₈ in our tests, though most such metals had no gap in HSE06 either.", "r²SCAN+rVV10 can give a metal moments that are too large, or that the real one lacks, and can choose the wrong order."], "caution": "Some of these results are doubtful; see the notes after them.", "values": {"plasma_frequency_eV": 1.0, "rms_fermi_velocity_1e5_m_per_s": 2.43, "resistivity_times_mean_free_path_1e-16_ohm_m2": 134, "lowest_plasma_frequency_eV": 0.1, "highest_plasma_frequency_eV": 1.62, "resistivity_times_mean_free_path_along_best_axis_1e-16_ohm_m2": 55.2, "resistivity_times_mean_free_path_along_worst_axis_1e-16_ohm_m2": null, "spin_polarisation_of_current_percent": 100}, "structure": {"cell": {"a": 6.797, "b": 11.457, "c": 8.483, "beta": 105.9}, "sites": [["Rb", "4g", 0, 0.1638, 0], ["Mn", "4h", 0, 0.3314, 0.5], ["U", "2c", 0, 0, 0.5], ["Se", "4i", 0.2898, 0, 0.3194], ["Se", "8j", 0.2269, 0.1729, 0.6876]], "relaxed_in": "r²SCAN+rVV10", "starting_structure": "a calculated one from the Alexandria database"}, "ground_state": {"method": "r²SCAN+rVV10", "program": "dft", "energy_above_hull_meV_per_atom": 42, "magnetic_order": "ferromagnetic", "kind_of_order_is_decided_in_this_method": false}, "repeats": [{"of": "a sum over the Fermi surface", "report": ["It gave no result. The electrons settled in another state when the bands were calculated."]}], "notes_on_the_results": {"notes": ["The plasma frequency is 1.62 eV along b, 0.64 along a and 0.10 normal to the ab plane, with a root mean square of 1.00.", "The resistivity times λ is 55.2 × 10⁻¹⁶ Ω m² along b, 251 at 3° from a and 4400 at 3° from the normal to the ab plane, with a harmonic mean of 134. A product of over 999 isn't given as a value, since it is only rough, and the k-mesh's noise can make it far too low.", "The mean plasma frequency is 1.00 eV for the majority spin and 0.00 eV for the minority spin, which add in squares. In these sums the two spins have 0.19 and 0.00 states per eV and atom. With one relaxation time, the current's spin polarisation is 100%, in favour of the majority spin.", "A plasma frequency under 0.2 eV may be mostly the k-mesh's noise.", "A check of the slopes at some points suggests that the interpolation makes the plasma frequency about 6% too low.", "In this method it has few carriers, whose number rests on a slight overlap of the bands, so these figures are only rough.", "The remaining notes are on the crystal's structure and ground state.", "The magnetic order is undecided, since the lowest states are too close to rank with confidence.", "Spin–orbit coupling takes the ground state's density of states at the Fermi level from 0.21 to 0.32 per eV per atom."]}, "run_times": {"this_property": ["r²SCAN+rVV10 single point with band energies, 32 runs (11 atoms, 336 k-points, spin-polarised): from 1.9 min (bands at 72 k-points) to 19 min (bands at 683 k-points) on 16 vCPUs, summing to 3.2 h.", "BoltzTraP2, band interpolation and Boltzmann transport, 4 runs (11 atoms, 3 bands): from 2 s (196 irreducible k-points) to 10 s (1,356 irreducible k-points) on 4 vCPUs, summing to 20 s.", "BoltzTraP2, band interpolation and Boltzmann transport, 2 runs (11 atoms, 3 bands): 26 s (3,757 irreducible k-points) and 5.2 min (10,940 irreducible k-points) on 32 vCPUs.", "Together these used 55 vCPU-hours."]}}